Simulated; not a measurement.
{"formula": "Tl3Pu2ZrTe6", "space_group": "C2/m", "property": "effective masses", "method": {"name": "r²SCAN+rVV10 without spin–orbit coupling or phonons, as the bare bands' conductivity masses, averaged over each edge's carriers at 300 K", "program": "The DFT code and BoltzTraP2 26.3.1", "known_error": "Our tests don't cover masses that fail their checks, or that are from a gap under 0.1 eV."}, "notes": ["In reality an actinide's 5f bands are much changed by spin–orbit coupling and by correlation, which are left out, so the figures for any edge that is made of them are only a rough guide.", "The remaining notes are on the crystal's structure and ground state.", "A partly filled 5f shell has several states in r²SCAN, and a calculation can end in one that is up to 0.1 eV per atom above the lowest, with another gap and another ranking of the magnetic orders. In our tests, r²SCAN's volumes for metals with moments on plutonium ran from 6% too small to 10% too large.", "The ground state's moments on plutonium are the spins alone, without the orbital moments that spin–orbit coupling brings. The real moments on plutonium, and their order, may be quite different, and in many such metals they vanish.", "r²SCAN+rVV10 can choose the wrong magnetic order, or give one to a crystal that really has none."], "caution": "Some of these results are doubtful; see the notes after them.", "structure": {"cell": {"a": 7.592, "b": 13.257, "c": 8.478, "beta": 107.7}, "sites": [["Tl", "2a", 0, 0, 0], ["Tl", "4g", 0, 0.3268, 0], ["Pu", "4h", 0, 0.1642, 0.5], ["Zr", "2d", 0, 0.5, 0.5], ["Te", "4i", 0.26, 0, 0.722], ["Te", "8j", 0.2279, 0.343, 0.714]], "relaxed_in": "r²SCAN+rVV10", "starting_structure": "a calculated one from the Alexandria database"}, "values": {"electron_mass_mₑ": null, "hole_mass_mₑ": null}, "ground_state": {"method": "r²SCAN+rVV10", "program": "dft", "energy_above_hull_meV_per_atom": 12, "magnetic_order": "ferromagnetic", "kind_of_order_is_decided_in_this_method": false}, "notes_on_the_results": {"notes": ["Carrier masses, by BoltzTraP2 on the DFT code's bands in r²SCAN+rVV10 without spin–orbit coupling, whose gap is 0.06 eV. They are averaged over the carriers in all of a band edge's valleys at 300 K, with one relaxation time, and over magnetic domains. Below, k is in the reciprocal axes of the conventional cell. The figures in these notes are only a guide, and aren't given as values.", "Electrons, whose edge lies at a point near k = (0.62, 0.33, −0.37): 1.09 mₑ at 5° from a, 2.79 along b and 8.14 at 5° from the normal to the ab plane, with a harmonic mean of 2.15. Their density-of-states mass, that of one band with both spins which would hold as many carriers as all their valleys do, is 2.83 mₑ. At the edge's own wavevector, the next band of its spin lies 0.22 eV higher. Among the states within 0.1 eV of the edge, that vertical distance falls to about 0.05 eV. The other spin's edge lies about 0.45 eV higher.", "Holes, whose edge lies at the zone-boundary point k = (0, 0, 0.5): 6.50 mₑ at 15° from a, 8.44 along b and 15.8 at 15° from the normal to the ab plane, with a harmonic mean of 8.94. Their density-of-states mass, that of one band with both spins which would hold as many carriers as all their valleys do, is 6.86 mₑ. At the edge's own wavevector, the next band of its spin lies 0.09 eV lower. Among the states within 0.1 eV of the edge, that vertical distance falls to zero. The other spin's edge lies about 0.33 eV lower.", "With a gap under 0.1 eV the masses are unsure, since a slight error in the levels could close it, or change a light mass greatly.", "The remaining notes are on the crystal's structure and ground state.", "The magnetic order is undecided, since an order that lay near or below parallel spins in rougher runs has no final run on this structure.", "A distortion to a lower symmetry strains the crystal by up to 1.1% and shifts atoms by up to 0.02 Å, which is averaged out in the structure that is given.", "In r²SCAN+rVV10, a gap as narrow as this crystal's is often half the real one, or less."]}, "run_times": {"this_property": ["r²SCAN+rVV10 single point with band energies, with its SCF unconverged, 12 runs (12 atoms, 252 k-points, spin-polarised): from 9.4 min (bands at 82 k-points) to 34 min (bands at 289 k-points) on 16 vCPUs (Intel Xeon), summing to 4.6 h.", "r²SCAN+rVV10 single point with band energies, 6 runs (12 atoms, 252 k-points, spin-polarised): from 18 min (bands at 270 k-points) to 21 min (bands at 82 k-points) on 32 vCPUs (Intel Xeon), summing to 1.9 h.", "BoltzTraP2, band interpolation and Boltzmann transport (12 atoms, 12 bands, 605 irreducible k-points): 13 s on 4 vCPUs (AMD EPYC).", "Together these used 133 vCPU-hours."]}}